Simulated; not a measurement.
{"material": "amorphous SiO₂/largely crystalline HfO₂ with an oxide layer of 50% Nb and 50% Sc, at 10.9×10¹⁴ cations/cm²", "family": "thinner and thicker dipole layers between amorphous silica and largely crystalline hafnia", "design": {"dopant": "Nb", "codopant": "Sc", "share": 50, "cations": 12}, "added_cations_1e14_per_cm2": {"Nb": 5.44, "Sc": 5.44}, "method": "Learned potentials made this structure. NEP89 quenched the two films, and PET-MAD relaxed them, and then, with every mass set to 25 u, melted the middle of the stack at 5000 K, held it at 3200 K for 4.5 ps, cooled it to 1400 K in 9 ps and then to 100 K, and relaxed it. r²SCAN at 500 eV (PAW, Γ point, dipole correction) then relaxed it for up to 12 steps, towards 0.12 eV/Å. Atoms tagged 0 stayed where the potentials put them, and those tagged 2 moved as one body. The undoped stacks' and crystalline oxides' values were calculated beforehand in the DFT code, with the same PAW files. A threshold shift is the vacuum step of a blank, which is the same stack with a layer of HfO₂, less this stack's. The blank's layer has as many cations as this one. What HSE06 adds to the blank is taken from a blank with eight. No cell was tested for whether bonds still join the silica to the hafnia.", "check_against_measurements": "At this dose the method failed its check. With La, Al and Y, mean shifts from the blank were 0.37 V off, where predicting no shift gives 0.29, though the three came out in the measured order. From the stack with no layer, which wasn't the check's zero, they were 0.20 V off. The measured values were interpolated or scaled from other doses, and the other elements and quantities are unchecked at this one. No measured shift was compared for Nb. Measured with Sc alone, in other stacks: −0.05 V for a whole film of its oxide, with fixed charge taken out (Adachi et al., ECS Transactions 11(4), 157, 2007).", "limits": "There is no silicon channel, gate metal or fixed charge, and the layer was put at the interface by hand. The potentials have no explicit long-range electrostatics. PET-MAD's energies favour large dipoles more than r²SCAN's do, so it probably exaggerates differences between layers. The slab's free faces can set its gap. The melt's height is fixed by an assumed volume for each oxide, which the added thickness mostly repeats.", "note": "This is one small glass. Its step scatters from glass to glass by 0.6 to 1.2 V, depending on the layer, so only the mean of many is a prediction. A state's shares are as the DFT code divides it among the atoms, and another division would give other shares.", "zero_of_the_shifts": "The blank only adds HfO₂ to HfO₂, which should shift nothing, yet its vacuum step lies 0.41 ± 0.05 V from that of the stack with no layer, for an unknown cause. So the zero of these shifts is unsure by about that much, and those from the blank were mostly more negative than the measured ones. This layer's mean shift is negative from the blank and positive from the stack with no layer, so the calculation doesn't show which way it moves a threshold.", "threshold_shift_of_all_cells_V": {"mean": -0.199, "standard_error": 0.065, "cells": 128, "mean_from_the_stack_with_no_layer": 0.211}, "r2SCAN": {"vacuum_step_hafnia_less_silica_eV": -1.418, "slab_gap_eV": 3.482, "highest_filled_state_shares": {"O": 0.94, "Si": 0.04, "Hf": 0.0, "Nb": 0.01, "Sc": 0.02}, "lowest_empty_state_shares": {"O": 0.31, "Si": 0.0, "Hf": 0.0, "Nb": 0.62, "Sc": 0.07}, "threshold_shift_V": -0.051, "largest_force_left_eV_per_angstrom": 0.692, "dopants": {"Nb": {"effective_coordination_number": 4.89, "oxygen_bond_angstrom": 1.938, "share_of_its_oxygens_on_Si": 0.15, "share_of_its_oxygens_on_Hf": 0.27}, "Sc": {"effective_coordination_number": 4.89, "oxygen_bond_angstrom": 2.068, "share_of_its_oxygens_on_Si": 0.2, "share_of_its_oxygens_on_Hf": 0.28}}, "Si_O_Si_bridges": 44, "oxygens_on_one_Si": 8, "O_O_bonds": 0}, "structure_from_the_learned_potentials": {"cell_angstrom": [10.5, 10.5, 31.0], "elements": "O O Si O O O O O O O Si O O O Si Si O O Si Si O O Si Si O O Si O Si Si O Si Si Si Si Si O Si Si O Si O Si O O O O O Si O O O O O O Si O O O O O O O Si O O Si O O O O O O Hf Hf Hf O O O Hf O O O O O Hf O O O Hf Hf Hf O O O Hf O O O O O Hf O O O O O O O Hf O O O O Hf O Hf O O Hf Hf O O O Hf O O O O O Hf O Hf Hf Hf Hf O Hf O O O Hf O Hf O O O Nb O Nb O O Sc O Sc O Nb Sc Sc Nb O O O O O O O O O Nb O O Sc Sc O O O O Nb O", "tags": "101000101101001011110110100000111000111111111010111100001000001000010111221122212111221111121222212112122121221211111212211122222221111211122221111111111111111111111111111111111111", "positions_angstrom": [[8.689, 8.82, 10.278], [10.096, 2.97, 6.328], [1.38, 10.24, 11.506], [10.276, 7.886, 8.451], [8.275, 9.634, 7.807], [0.673, 5.413, 7.569], [8.298, 4.772, 10.659], [6.567, 9.819, 5.662], [0.96, 6.262, 10.023], [1.319, 1.203, 12.204], [7.968, 6.648, 6.676], [4.914, 3.176, 13.657], [10.433, 0.871, 7.872], [6.603, 4.826, 8.669], [5.529, 6.596, 12.352], [10.237, 1.318, 6.317], [4.821, 9.219, 20.022], [9.031, 4.581, 13.974], [8.339, 1.468, 12.309], [1.365, 4.899, 10.81], [8.426, 7.992, 5.821], [3.62, 2.772, 11.452], [4.672, 3.777, 12.175], [3.906, 7.888, 8.227], [1.724, 5.044, 12.358], [9.047, 0.356, 5.693], [1.273, 0.52, 8.703], [5.052, 3.951, 6.847], [8.095, 9.594, 6.195], [8.754, 8.41, 8.759], [5.91, 3.839, 11.124], [3.561, 8.419, 11.406], [3.116, 2.8, 9.898], [2.573, 0.771, 6.163], [4.541, 2.48, 7.298], [5.128, 10.182, 6.328], [4.926, 8.094, 12.245], [0.599, 1.703, 13.545], [9.139, 9.04, 11.819], [2.176, 2.24, 19.724], [6.748, 4.961, 10.284], [8.348, 10.464, 15.549], [6.097, 2.309, 14.354], [2.533, 4.31, 9.812], [0.532, 6.053, 14.985], [2.347, 10.496, 7.599], [9.544, 1.95, 13.243], [4.578, 6.407, 8.078], [9.282, 3.541, 10.304], [0.197, 3.779, 10.993], [6.279, 6.368, 10.926], [8.576, 2.168, 10.841], [7.896, 7.128, 8.246], [5.435, 1.147, 7.01], [3.135, 2.264, 6.502], [9.962, 4.317, 7.29], [8.294, 10.372, 12.206], [4.354, 2.448, 8.904], [2.32, 7.533, 7.988], [6.473, 6.124, 6.319], [8.878, 5.3, 6.566], [1.109, 0.936, 5.482], [3.945, 8.298, 9.812], [0.96, 6.769, 8.463], [9.624, 3.639, 8.737], [4.681, 8.892, 7.213], [5.628, 5.337, 7.47], [1.918, 1.816, 9.456], [3.78, 10.468, 5.404], [2.484, 7.518, 12.19], [1.095, 3.124, 14.179], [0.965, 10.06, 9.933], [5.893, 5.71, 23.586], [7.148, 2.208, 25.167], [8.767, 4.102, 20.125], [6.012, 2.249, 21.557], [8.616, 5.712, 23.772], [5.894, 2.208, 23.585], [5.856, 0.459, 25.542], [3.616, 7.438, 20.183], [5.854, 7.465, 25.541], [2.059, 0.492, 21.581], [4.738, 2.247, 20.044], [2.086, 7.444, 21.608], [0.601, 3.96, 25.534], [9.732, 7.46, 24.06], [2.348, 9.206, 19.766], [3.474, 4.052, 18.11], [7.283, 3.832, 21.468], [3.592, 0.454, 20.18], [8.891, 0.319, 20.002], [7.15, 9.207, 25.167], [8.654, 7.726, 18.091], [3.368, 2.211, 23.781], [5.896, 9.205, 23.584], [9.731, 3.96, 24.059], [0.602, 0.46, 25.534], [7.55, 5.796, 19.926], [8.618, 9.209, 23.773], [4.752, 3.977, 21.977], [10.054, 5.682, 19.907], [4.48, 7.463, 24.072], [1.173, 7.084, 17.72], [8.298, 7.458, 25.59], [3.043, 3.96, 25.594], [7.303, 7.456, 21.755], [5.855, 3.962, 25.542], [4.781, 5.678, 20.102], [8.295, 3.96, 25.586], [1.893, 9.209, 25.167], [10.002, 3.977, 21.889], [0.601, 7.46, 25.534], [3.798, 7.141, 18.123], [7.595, 3.526, 18.488], [6.189, 5.725, 21.488], [7.657, 9.166, 20.037], [0.817, 2.216, 21.387], [0.644, 5.704, 23.578], [6.353, 6.423, 13.705], [1.894, 5.708, 25.166], [7.15, 5.71, 25.167], [2.01, 3.942, 21.619], [4.802, 0.446, 21.94], [8.649, 0.172, 17.993], [9.731, 0.461, 24.061], [3.366, 9.213, 23.781], [3.042, 0.461, 25.596], [3.366, 5.712, 23.78], [0.641, 2.208, 23.579], [8.297, 0.459, 25.589], [4.482, 0.461, 24.072], [10.033, 0.383, 21.839], [8.718, 7.424, 20.184], [0.983, 9.203, 21.475], [6.201, 9.216, 21.466], [4.482, 3.962, 24.07], [9.006, 5.181, 16.555], [3.518, 3.99, 20.217], [6.053, 9.086, 16.912], [0.643, 9.205, 23.579], [8.614, 2.209, 23.773], [1.895, 2.21, 25.166], [3.04, 7.46, 25.594], [0.915, 5.713, 21.41], [4.805, 7.488, 21.916], [10.276, 9.202, 19.796], [2.962, 9.912, 11.612], [10.36, 4.209, 15.14], [0.215, 9.336, 12.162], [7.307, 4.425, 16.896], [3.794, 0.66, 18.106], [0.627, 0.602, 14.746], [1.079, 9.193, 18.127], [7.294, 0.775, 21.179], [8.278, 6.508, 13.938], [8.294, 7.729, 15.544], [7.91, 9.102, 16.851], [4.795, 7.426, 16.507], [2.34, 6.252, 13.628], [4.198, 0.283, 16.28], [9.77, 2.242, 19.964], [4.334, 5.401, 12.472], [6.778, 3.25, 15.516], [2.983, 1.565, 15.865], [8.785, 7.713, 12.601], [0.899, 0.716, 17.658], [5.578, 0.99, 15.139], [1.249, 4.216, 16.915], [3.264, 6.098, 15.787], [2.462, 5.626, 17.452], [10.329, 9.103, 16.577], [6.153, 5.815, 16.898], [10.006, 7.054, 16.592], [2.25, 2.35, 17.607], [2.278, 5.696, 19.751], [10.043, 7.49, 21.851], [7.018, 1.939, 13.092], [3.58, 9.102, 15.888], [9.978, 0.686, 16.264], [9.716, 2.55, 16.136]]}, "structure_after_r2SCAN": {"cell_angstrom": [10.5, 10.5, 31.0], "elements": "O O Si O O O O O O O Si O O O Si Si O O Si Si O O Si Si O O Si O Si Si O Si Si Si Si Si O Si Si O Si O Si O O O O O Si O O O O O O Si O O O O O O O Si O O Si O O O O O O Hf Hf Hf O O O Hf O O O O O Hf O O O Hf Hf Hf O O O Hf O O O O O Hf O O O O O O O Hf O O O O Hf O Hf O O Hf Hf O O O Hf O O O O O Hf O Hf Hf Hf Hf O Hf O O O Hf O Hf O O O Nb O Nb O O Sc O Sc O Nb Sc Sc Nb O O O O O O O O O Nb O O Sc Sc O O O O Nb O", "tags": "101000101101001011110110100000111000111111111010111100001000001000010111221122212111221111121222212112122121221211111212211122222221111211122221111111111111111111111111111111111111", "positions_angstrom": [[8.693, 8.824, 10.276], [10.096, 2.97, 6.328], [1.423, 10.163, 11.442], [10.276, 7.886, 8.451], [8.275, 9.634, 7.807], [0.673, 5.413, 7.569], [8.311, 4.63, 10.715], [6.567, 9.819, 5.662], [0.982, 6.268, 10.022], [1.31, 1.18, 11.997], [7.968, 6.648, 6.676], [5.083, 3.106, 13.617], [10.433, 0.871, 7.872], [6.603, 4.826, 8.669], [5.599, 6.632, 12.407], [10.237, 1.318, 6.317], [5.576, 9.07, 19.63], [9.042, 4.527, 14.499], [8.516, 1.412, 12.222], [1.432, 4.904, 10.771], [8.426, 7.992, 5.821], [3.617, 2.774, 11.459], [4.731, 3.726, 12.162], [3.906, 7.888, 8.227], [1.903, 4.996, 12.287], [9.047, 0.356, 5.693], [1.273, 0.52, 8.703], [5.052, 3.951, 6.847], [8.095, 9.594, 6.195], [8.754, 8.41, 8.759], [5.889, 3.798, 11.037], [3.634, 8.422, 11.367], [3.121, 2.79, 9.895], [2.573, 0.771, 6.163], [4.541, 2.48, 7.298], [5.128, 10.182, 6.328], [5.012, 8.117, 12.187], [0.738, 1.685, 13.401], [9.201, 8.968, 11.807], [2.886, 2.102, 19.378], [6.789, 4.914, 10.284], [8.824, 10.231, 15.3], [6.317, 2.179, 14.176], [2.568, 4.306, 9.751], [0.955, 5.9, 14.882], [2.347, 10.496, 7.599], [9.663, 1.958, 13.209], [4.578, 6.407, 8.078], [9.366, 3.479, 10.293], [0.249, 3.811, 10.999], [6.46, 6.304, 11.075], [8.808, 2.016, 10.733], [7.896, 7.128, 8.246], [5.435, 1.147, 7.01], [3.135, 2.264, 6.502], [9.962, 4.317, 7.29], [8.418, 10.314, 12.258], [4.354, 2.448, 8.904], [2.32, 7.533, 7.988], [6.473, 6.124, 6.319], [8.878, 5.3, 6.566], [1.109, 0.936, 5.482], [4.014, 8.326, 9.785], [0.96, 6.769, 8.463], [9.624, 3.639, 8.737], [4.681, 8.892, 7.213], [5.628, 5.337, 7.47], [1.912, 1.816, 9.452], [3.78, 10.468, 5.404], [2.582, 7.478, 12.111], [1.313, 3.069, 14.027], [1.025, 9.979, 9.876], [6.699, 5.585, 23.214], [7.954, 2.083, 24.795], [9.498, 3.983, 19.718], [6.777, 2.134, 21.171], [9.422, 5.587, 23.4], [6.7, 2.083, 23.213], [6.662, 0.334, 25.17], [4.374, 7.297, 19.78], [6.66, 7.34, 25.169], [2.829, 0.343, 21.209], [5.459, 2.098, 19.676], [2.862, 7.31, 21.207], [1.407, 3.835, 25.162], [10.538, 7.335, 23.688], [3.095, 9.058, 19.356], [4.106, 3.885, 17.738], [8.058, 3.708, 21.112], [4.338, 0.313, 19.815], [9.65, 0.2, 19.683], [7.956, 9.082, 24.795], [9.156, 7.664, 17.869], [4.174, 2.086, 23.409], [6.702, 9.08, 23.212], [10.537, 3.835, 23.687], [1.408, 0.334, 25.162], [8.29, 5.669, 19.58], [9.424, 9.084, 23.401], [5.52, 3.848, 21.597], [10.79, 5.584, 19.578], [5.286, 7.338, 23.7], [1.804, 6.949, 17.432], [9.104, 7.333, 25.218], [3.849, 3.835, 25.222], [8.045, 7.297, 21.435], [6.661, 3.837, 25.17], [5.512, 5.531, 19.728], [9.101, 3.835, 25.214], [2.699, 9.084, 24.795], [10.765, 3.854, 21.501], [1.407, 7.335, 25.162], [4.514, 6.857, 17.704], [8.076, 3.31, 18.274], [6.939, 5.57, 21.11], [8.435, 9.071, 19.837], [1.564, 2.097, 21.012], [1.45, 5.579, 23.206], [6.281, 6.67, 13.895], [2.7, 5.583, 24.794], [7.956, 5.585, 24.795], [2.78, 3.813, 21.258], [5.58, 0.308, 21.562], [9.118, 0.04, 17.72], [10.537, 0.336, 23.689], [4.172, 9.088, 23.409], [3.848, 0.336, 25.224], [4.173, 5.587, 23.408], [1.447, 2.083, 23.207], [9.103, 0.334, 25.217], [5.288, 0.336, 23.7], [10.818, 0.265, 21.478], [9.446, 7.303, 19.898], [1.743, 9.064, 21.07], [6.918, 9.067, 21.12], [5.288, 3.838, 23.698], [9.741, 4.956, 16.909], [4.265, 3.838, 19.844], [6.49, 8.872, 16.475], [1.449, 9.08, 23.207], [9.42, 2.084, 23.401], [2.701, 2.085, 24.794], [3.846, 7.335, 25.222], [1.668, 5.581, 21.044], [5.56, 7.359, 21.527], [11.027, 9.074, 19.409], [3.012, 9.899, 11.605], [10.778, 4.132, 15.229], [0.285, 9.234, 12.112], [7.96, 4.122, 16.622], [4.428, 0.506, 17.75], [0.916, 0.532, 14.531], [1.904, 9.043, 17.656], [8.088, 0.721, 20.837], [8.295, 6.385, 13.852], [8.776, 7.476, 15.396], [8.351, 8.968, 16.592], [5.439, 7.096, 15.953], [2.594, 6.177, 13.543], [4.622, 0.001, 15.933], [10.512, 2.126, 19.588], [4.482, 5.376, 12.513], [7.056, 2.892, 15.43], [3.402, 1.294, 15.552], [8.825, 7.603, 12.526], [1.431, 0.588, 17.389], [5.909, 0.685, 14.687], [1.821, 4.025, 16.686], [3.763, 5.913, 15.44], [3.091, 5.494, 17.179], [10.862, 8.959, 16.382], [6.845, 5.546, 16.516], [10.492, 6.933, 16.49], [2.847, 2.212, 17.281], [3.0, 5.545, 19.376], [10.828, 7.382, 21.512], [7.173, 2.036, 12.83], [3.851, 8.832, 15.769], [10.423, 0.544, 16.151], [10.078, 2.4, 16.098]]}, "run_times": ["melt and quench of 2 cells with the learned potential PET-MAD, 64 runs (180 atoms): 2,268 to 5,567 s each on 4 vCPUs (AMD EPYC, Intel Xeon).", "r²SCAN relaxation, 128 runs (180 atoms): 93 to 1,139 s each on 16 vCPUs (AMD EPYC, Intel Xeon).", "HSE06 single point, 4 runs (180 atoms): 490 to 1,133 s each on 16 vCPUs (AMD EPYC, Intel Xeon)."]}